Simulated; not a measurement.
{"formula": "C8H15Cl3HgN2", "space_group": "Cc", "property": "spin–orbit splittings at the band edges", "method": {"name": "r²SCAN with spin–orbit coupling", "program": "dft", "known_error": "In our tests on 11 semiconductors with no atom heavier than tellurium, r²SCAN's split-off energies were typically 5% under the measured ones (in Carrier and Wei, arXiv:cond-mat/0403409), while its gaps are usually too narrow, and its spin splittings have had only one test against measurement (Sakano et al., arXiv:1205.3005)."}, "notes": ["The bands, and so the gap, were made self-consistent with spin–orbit coupling, with no atom moved.", "Coordinates of k are in the reciprocal axes of the conventional cell.", "The remaining notes are on the crystal's structure and ground state.", "The gap in r²SCAN+rVV10 is typically 20 to 30% too narrow, by our tests."], "structure": {"cell": {"a": 17.136, "b": 10.493, "c": 7.277, "beta": 104.73}, "sites": [["N", "4a", 0, 0.1477, 0], ["N", "4a", 0.1088, 0.1974, 0.9182], ["H", "4a", 0.0281, 0.3442, 0.9625], ["H", "4a", 0.0127, 0.0553, 0.503], ["H", "4a", 0.0985, 0.3306, 0.585], ["H", "4a", 0.1546, 0.0094, 0.8989], ["H", "4a", 0.1546, 0.4136, 0.3115], ["H", "4a", 0.1709, 0.367, 0.9194], ["H", "4a", 0.1433, 0.179, 0.5883], ["H", "4a", 0.2411, 0.4255, 0.6453], ["H", "4a", 0.2286, 0.2275, 0.923], ["H", "4a", 0.185, 0.2541, 0.295], ["H", "4a", 0.256, 0.3773, 0.313], ["H", "4a", 0.2767, 0.2705, 0.6266], ["H", "4a", 0.389, 0.2625, 0.4692], ["H", "4a", 0.3902, 0.4296, 0.512], ["H", "4a", 0.4331, 0.3229, 0.7016], ["Hg", "4a", 0.3873, 0.0789, 0.0251], ["C", "4a", 0.0434, 0.2445, 0.9613], ["C", "4a", 0.0382, 0.0353, 0.9791], ["C", "4a", 0.1068, 0.0666, 0.9278], ["C", "4a", 0.1539, 0.2764, 0.6432], ["C", "4a", 0.1704, 0.2718, 0.8587], ["C", "4a", 0.2039, 0.346, 0.3621], ["C", "4a", 0.2242, 0.3328, 0.5775], ["C", "4a", 0.4231, 0.3408, 0.5498], ["Cl", "4a", 0.2858, 0.0449, 0.2888], ["Cl", "4a", 0.3932, 0.3107, 0.0518], ["Cl", "4a", 0.4896, 0.0469, 0.7706]], "relaxed_in": "r²SCAN+rVV10", "starting_structure": "a measured one from the Crystallography Open Database"}, "values": {"r²SCAN_gap_without_the_coupling_eV": 3.63, "r²SCAN_gap_with_the_coupling_eV": 3.63, "valence_top_at": "near k = (0.67, 0, 0.08)", "conduction_bottom_at": "Γ", "valence_spin_splitting_meV": 6, "valence_spin_splitting_coefficient_α_eV_Å": "under 0.05", "conduction_spin_splitting_meV": 0, "conduction_spin_splitting_coefficient_α_eV_Å": "under 0.05"}, "ground_state": {"method": "r²SCAN+rVV10", "program": "dft", "energy_above_hull_meV_per_atom": 156, "magnetic_order": "none"}, "notes_on_the_results": {"notes": ["Without the coupling, neither edge is a threefold level that lies clear of the other bands, so no split-off energy is given.", "Spins at the valence edge: the band's two branches lie 5.7 meV apart. The edge lies 0.129 Å⁻¹ from the zone-boundary point k = (1, 0, 0), where time reversal makes them meet, and 3.6 meV higher than the band there. Near that point they have no splitting that is linear in k, or one with a coefficient under 0.05 eV Å. The fit gives about 0.036, which is too small to be resolved here.", "Spins at the conduction edge: the band's two branches lie within 1 meV of each other. Near Γ they have no splitting that is linear in k, or one with a coefficient under 0.05 eV Å.", "The remaining notes are on the crystal's structure and ground state.", "Its volume ends 5% smaller than in the measured structure from which it began. The calculation leaves out thermal and zero-point expansion."]}, "run_times": {"this_property": ["r²SCAN single point, 2 runs (58 atoms): 15 s (24 k-points) and 24 s (60 k-points) on 16 vCPUs (Intel Xeon).", "r²SCAN single point with band energies, 2 runs (58 atoms, 24 k-points): 14 s (bands at 11 k-points) and 56 s (bands at 42 k-points) on 16 vCPUs (Intel Xeon).", "r²SCAN+SOC single point with band energies (58 atoms, 24 k-points, with a search for the band edges over many further k-points): 2.8 min on 16 vCPUs (Intel Xeon).", "Together these used 74 vCPU-minutes."]}}